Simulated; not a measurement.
{"formula": "RbTaSi3O9", "space_group": "P-6c2", "property": "relaxed structure and formation energy", "method": {"name": "r²SCAN", "program": "dft", "known_error": "On oxides and halides in our tests, it missed measured formation enthalpies by 0.07 eV per atom and volumes by 1% on average. Its competing phases and elements may have used any of our builds. Put on one zero, their energies agreed within 0.13 meV per atom in nine of ten, but about one magnetic run in fifty ended in another state."}, "notes": ["A learned potential took the relaxation's first steps, and DFT finished it. No distortion of lower symmetry was looked for, except any that an order of spins or orbitals brings, so the crystal may be unstable against one.", "The values with spin–orbit coupling rest on a further run, with no atom moved. All the others leave it out.", "The hull is built from a list of measured and predicted phases of these elements, in the same method. Most of those were relaxed by a learned potential and then loosely by DFT, which in a few left the potential's cell as it was.", "In our tests the cohesive energies of 22 transition metals missed by 0.4 eV per atom on average, and a compound carries its elements' errors in proportion.", "A label such as O1 counts that element's sites, in the structure's order.", "The formation energy is relative to bcc Rb, bcc Ta, diamond Si and O₂ molecules.", "Our list of phases has no other structure of this formula, so none was compared.", "In a wide-gap oxide of Ti, V, Nb, Ta, Mo or W, the gap in r²SCAN is typically 0 to 15% below the measured edge of absorption, by our tests.", "With spin–orbit coupling a gap in r²SCAN is usually too narrow, so it needn't be nearer the real one than the gap without."], "values": {"formation_energy_eV_per_atom": -3.019, "energy_above_hull_meV_per_atom": 0, "cohesive_energy_eV_per_atom": 6.47, "band_gap_eV": 4.84, "gap_is_direct": true, "least_direct_gap_eV": 4.84, "density_g_per_cm3": 4.09, "volume_Å3_per_atom": 14.33, "magnetic_order": "none", "formation_energy_with_spin_orbit_eV_per_atom": -3.018, "band_gap_with_spin_orbit_eV": 4.71, "least_direct_gap_with_spin_orbit_eV": 4.73, "dimensions_of_bonding": 3, "is_polar": false, "nearest_neighbours_Å": {"Si–O": 1.61, "Ta–O": 1.97, "Rb–O": 2.96}, "neighbours": {"Rb": "12 O (6 at 2.96 and 6 at 3.53 Å)", "Ta": "6 O at 1.97 Å [TaO₆ octahedron]", "Si": "4 O (2 at 1.61 and 2 at 1.64 Å) [SiO₄ tetrahedron]", "O1": "2 Si at 1.64 Å (133° apart) and 2 Rb at 3.53 Å", "O2": "1 Si at 1.61 Å, 1 Ta at 1.97 Å (Si–O–Ta 143°) and 1 Rb at 2.96 Å"}, "shortest_distances_of_other_pairs_Å": {"Si–Si": 3.0, "Ta–Si": 3.4, "Rb–Si": 3.87, "Rb–Ta": 3.96}, "lowest_mixture_of_other_formulas": [{"formula": "RbTaSi2O7", "space_group": "P4bm", "share_of_atoms": 0.786, "formation_energy_eV_per_atom": -3.001, "structure_is_by_analogy": true}, {"formula": "SiO2", "space_group": "P3_221", "share_of_atoms": 0.214, "formation_energy_eV_per_atom": -3.021, "structure_is_from": "the Materials Project"}], "energy_above_that_mixture_meV_per_atom": -13}, "structure": {"cell": {"a": 6.862, "c": 9.839}, "sites": [["Rb", "2a", 0, 0, 0], ["Ta", "2c", "1/3", "2/3", 0], ["Si", "6k", 0.4585, 0.0528, 0.25], ["O", "6k", 0.4197, 0.2696, 0.25], ["O", "12l", 0.094, 0.4369, 0.1156]], "relaxed_in": "r²SCAN", "before_relaxation": {"source": "a guess, made by putting other elements into another crystal's structure, and relaxing or resizing it with learned potentials", "space_group": "P-6c2", "cell": {"a": 6.865, "c": 9.829}, "sites": [["Rb", "2a", 0, 0, 0], ["Ta", "2c", "1/3", "2/3", 0], ["Si", "6k", 0.4582, 0.0525, 0.25], ["O", "6k", 0.4197, 0.2697, 0.25], ["O", "12l", 0.0944, 0.4367, 0.1157]]}}, "notes_on_the_results": {"notes": ["Through its 6 O, Ta shares corners with 6 Si. Through its 4 O, Si shares corners with 2 Ta and 2 Si (Si–O–Si 133°). That count leaves out Rb.", "The relaxed crystal is itself among the listed phases, one built by analogy with a form of RbGe₃TaO₉.", "No moments survive from a start with parallel spins.", "The band gap is direct, at M. The conduction bands are as low at Γ, to within 0.01 eV."]}, "run_times": {"relaxation_and_ground_state": ["The learned potential PET-MAD, first guess at the structure, which DFT may not use (28 atoms): 11 s on 4 vCPUs (Intel Xeon).", "r²SCAN single point, 3 runs (28 atoms): from 12 s (18 k-points) to 60 s (144 k-points) on 4 vCPUs, summing to 99 s.", "r²SCAN relaxation (28 atoms, 48 k-points, 4 steps): 6 s on 16 vCPUs (AMD EPYC).", "r²SCAN single point with band energies (28 atoms, 48 k-points, bands at 33 k-points): 9 s on 16 vCPUs (AMD EPYC).", "r²SCAN single point with band energies (28 atoms, 48 k-points, bands at 8 k-points): 17 s on 4 vCPUs (AMD EPYC).", "r²SCAN+SOC single point with band energies, 2 runs (28 atoms, 18 k-points): 15 s (with a search for the band edges over many further k-points) and 17 s (bands at 7 k-points) on 16 vCPUs (AMD EPYC).", "Together these used 21 vCPU-minutes."]}}